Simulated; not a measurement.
{"formula": "Ba3Al2Sn2", "space_group": "Immm", "property": "phonon-limited electrical resistivity", "method": {"name": "Harmonic phonons and their coupling to the electrons by linear response in r²SCAN, without spin–orbit coupling, and then the Boltzmann equation, whose result our own script scales to the converged plasma energy", "program": "dft", "known_error": "In our tests it gave 0.35 to 1.6 times the measured resistivities of 37 compounds, and typically 0.85 times."}, "notes": ["The mesh of phonons stands for a supercell 14 Å wide. The electrons' smearing of 0.4 eV, with which the phonons were calculated, can hide a weak charge-density wave. For the sums over the Fermi surface, the phonons and their coupling were interpolated onto a much denser mesh.", "The resistivity that is given without an axis is the inverse of the conductivity's mean over directions, the mean free path is a mean too, and the plasma energy a root mean square.", "In our tests on 20 superconductors, λ in r²SCAN was typically 1.5 times the value inferred from experiment."], "structure": {"cell": {"a": 4.614, "b": 5.286, "c": 20.721}, "sites": [["Ba", "2a", 0, 0, 0], ["Ba", "4j", 0.5, 0, 0.182], ["Al", "4i", 0, 0, 0.4385], ["Sn", "4j", 0.5, 0, 0.3644]], "relaxed_in": "r²SCAN", "starting_structure": "a measured one from the Crystallography Open Database"}, "values": {"resistivity_300K_microohm_cm": 97, "resistivity_by_axis_300K_microohm_cm": {"a": 52, "b": 93, "c": 780}, "resistivity_rise_300K_percent_per_K": 0.35, "resistivity_77K_microohm_cm": 18, "resistivity_of_8nm_wire_along_best_of_three_axes_300K_microohm_cm": 71, "current_weighted_mean_free_path_300K_nm": 5.8, "drude_lifetime_300K_fs": 13, "electronic_thermal_conductivity_by_wiedemann_franz_300K_W_per_m_K": 7.6, "plasma_energy_eV": 2.0, "plasma_energy_by_axis_eV": {"a": 2.6, "b": 2.1, "c": 0.66}, "root_mean_square_fermi_speed_1e6_m_per_s": 0.39, "states_of_both_spins_at_fermi_level_per_eV_per_atom": 0.35, "electron_phonon_coupling_lambda": 0.3, "transport_electron_phonon_coupling": 0.32, "phonon_energy_below_which_half_of_the_transport_coupling_lies_meV": 12, "phonon_energy_below_which_half_of_the_resistivity_at_77K_lies_meV": 11}, "ground_state": {"method": "r²SCAN", "program": "dft", "energy_above_hull_meV_per_atom": 0, "magnetic_order": "none"}, "notes_on_the_results": {"notes": ["In μΩ cm, the resistivity is 1207 times the transport coupling, λ_tr, over the square of the plasma energy in eV, times 0.97 for how fully 300 K excites the phonons, and times 1.00 for the rest: the current favours the states that scatter least, and the bands change within kT of the Fermi level. The rise with temperature and the value at 77 K are by Ziman's formula, which at 77 K lay 10 to 80% above the full Boltzmann equation in our tests.", "The wire is a square one along a, the best of three directions at right angles, whose walls scatter every electron diffusely. Wires in other directions may differ: in our two tests on cubic metals, they gave up to 7% more in NiAl, and about twice as much in ReO₃.", "The mean free path isn't scaled to the converged plasma energy, and its convergence with the mesh for the Fermi surface wasn't checked. With an eighth of the points on the mesh for the Fermi surface, the resistivity comes out 2% higher, and changes by up to 8% along single directions, and the wire's differs by 11%. That is usually mostly the coarser mesh's own error, and no error bar. The full mesh's density of states is within 3% of the converged one. The phonons' own mesh wasn't refined. The phonons were calculated directly at none of the wavevectors that would double the primitive cell, so an instability there could be missed."]}, "run_times": {"this_property": ["r²SCAN single point (7 atoms, 48 k-points): 11 s on 4 vCPUs (AMD EPYC).", "r²SCAN relaxation, 2 runs (7 atoms): 9 s (160 k-points, 4 steps) and 12 s (392 k-points, 3 steps) on 16 vCPUs (AMD EPYC).", "r²SCAN DFPT electron–phonon coupling with its ground state, Boltzmann resistivity and Eliashberg equations (7 atoms, 72 k-points, 9-point q-mesh, 1,944-point fine k- and q-mesh): 60 min on 16 vCPUs (AMD EPYC).", "Together these used 16 vCPU-hours."]}}